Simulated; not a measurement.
{"formula": "C7H3Li2NO4", "space_group": "C2/c", "property": "refractive index and optical absorption", "method": {"name": "r²SCAN+rVV10 by independent particles, moved to HSE06's gap, without excitons, local fields, phonons or spin–orbit coupling", "program": "dft", "known_error": "In our tests on 54 crystals with direct gaps over 1.2 eV, it missed the refractive index measured below the gap by 3% on average, while Abbe numbers were about a quarter too high, and absorption near the edge was often only half the measured."}, "notes": ["Local fields, which are strong in a molecule or a molecular ion, would lower the index most along its bonds, and can halve the birefringence, though they hardly changed a carbonate's.", "Coordinates of k are in the reciprocal axes of the conventional cell.", "The remaining notes are on the crystal's structure and ground state.", "The gap in r²SCAN+rVV10 is typically 20 to 30% too narrow, by our tests."], "caution": "The crystal's structure or ground state is in some doubt; see the notes after the results.", "structure": {"cell": {"a": 12.095, "b": 11.035, "c": 11.154, "beta": 108.84}, "sites": [["Li", "8f", 0.0181, 0.0639, 0.3762], ["Li", "8f", 0.1486, 0.3052, 0.4639], ["C", "8f", 0.0435, 0.2016, 0.9681], ["C", "8f", 0.1037, 0.3014, 0.9215], ["C", "8f", 0.1092, 0.418, 0.9701], ["C", "8f", 0.1585, 0.2788, 0.8315], ["C", "8f", 0.2086, 0.1472, 0.288], ["C", "8f", 0.2186, 0.4863, 0.851], ["C", "8f", 0.2204, 0.3719, 0.7985], ["O", "8f", 0.0076, 0.2287, 0.4524], ["O", "8f", 0.0498, 0.0971, 0.9291], ["O", "8f", 0.1226, 0.0789, 0.2738], ["O", "8f", 0.2399, 0.2308, 0.3696], ["N", "8f", 0.1616, 0.4892, 0.4327], ["H", "8f", 0.0698, 0.4364, 0.0428], ["H", "8f", 0.1546, 0.1886, 0.7915], ["H", "8f", 0.2355, 0.0613, 0.6743]], "relaxed_in": "r²SCAN+rVV10", "starting_structure": "a measured one from the Crystallography Open Database"}, "values": {"refractive_index_at_long_wavelengths": 1.7, "electronic_permittivity": 2.89, "refractive_index_at_589_nm": 1.73, "refractive_index_at_589_nm_by_polarisation": {"at 52° from a": 1.5, "along b": 1.81, "at 33° from c": 1.86}, "birefringence_at_long_wavelengths": 0.33, "birefringence_at_589_nm": 0.362, "abbe_number": 29, "onset_of_direct_absorption_at_1_per_μm_eV": 4.98, "onset_above_band_gap_eV": 0.23, "onset_of_direct_absorption_at_10_per_μm_eV": 5.2, "direct_absorption_at_589_nm_per_μm": 0, "efficiency_of_an_ideal_solar_cell_0.5_μm_thick_by_direct_absorption_percent": 0.0}, "ground_state": {"method": "r²SCAN+rVV10", "program": "dft", "energy_above_hull_meV_per_atom": 186, "magnetic_order": "none"}, "notes_on_the_results": {"notes": ["Every transition is moved up by 1.28 eV, which makes the least direct gap 4.76 eV, as in HSE06. That is also its band gap, to within 0.02 eV.", "The transition across r²SCAN+rVV10's least direct gap, at a point near k = (0, 0.27, 0), is forbidden or nearly so: its Kane energy 2|p|²/m is under 0.01 eV. The first transition at that point whose mean Kane energy is 1 eV or more lies 1.00 eV higher.", "Some polarisation reaches 1 per μm at 4.94 eV, and at 5.19 eV all of them do, a spread of 0.25 eV. The first polarisation lies at 34° from a and the last at 51° from c, 88° apart.", "Up to 12 eV, the mean ε₂, smoothed by 0.1 eV, has peaks of 4.3 at 6.1 eV, 4.4 at 6.8 eV, 1.4 at 8.4 eV and 1.4 at 9.6 eV.", "The onsets share the error of HSE06's gap. In our tests on crystals other than halides to which it gave 4 to 6 eV, HSE06 missed 14 measured band gaps by 0.4 eV on average, nearly always too narrow, and 28 edges of absorption by as much, either way.", "The remaining notes are on the crystal's structure and ground state.", "Its volume ends 6% smaller than in the measured structure from which it began."]}, "run_times": {"this_property": ["HSE06 single point with band energies (68 atoms, 9 k-points, bands at 7 k-points): 37 s on 16 vCPUs (AMD EPYC).", "r²SCAN+rVV10 single point with independent-particle optics (68 atoms, 30 k-points, 300 bands, k·p interpolation between the k-points): 51 s on 16 vCPUs (AMD EPYC).", "r²SCAN+rVV10 single point with independent-particle optics (68 atoms, 30 k-points, 1 k-point for the optics, 96 empty bands): 37 s on 16 vCPUs (AMD EPYC).", "Together these used 33 vCPU-minutes."]}}